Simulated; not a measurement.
{"formula": "Fe2TcI8", "space_group": "C2/m", "property": "orbital make-up of the electronic states", "method": {"name": "r²SCAN+U+rVV10 (U = 2.5 eV on Fe), with Löwdin's projections of the states", "program": "our DFT code", "known_error": "In our tests on eleven compounds of Cr to Ni, VASP's U, which acts on other orbitals than our DFT code's, gave the d states 1 to 9 points more of the valence edge, in one made the lowest empty state another band's, and moved the d states' centre up by up to 0.4 eV and the anion's p down by up to 0.6 in the five where those were compared, while another choice of orbitals often changes a share by 10 to 60% of itself."}, "notes": ["Our DFT code projects the states on free atoms' orbitals, made orthogonal by Löwdin's method, and our own script averages over energy, so counts and shares are approximate.", "A shell's centre is the mean energy of the middle 80% of its filled states, over all its element's atoms, and its marks are the means around their 10% and 90% points. Its count includes its share of the bonds, so a formally empty shell has one too.", "Energies are from the valence-band top, and states are counted down to −12 eV, or −17 for I 5p. A shell may have gaps between its marks, so its centre is a mean and needn't be a level. Weight in a distant band can pull a mark far out, and the centre too.", "The U lowers the filled states of the shell that it acts on and raises the empty ones, so these figures depend on its size.", "The shares of the highest filled and the lowest empty state are means over any states that are degenerate with them. Those within 0.3 eV can differ, since a flatter band nearby can outweigh that state.", "The rest of the states lies in shells that aren't named, such as most elements' outer s, or in no orbital, as between the atoms. Most metals' empty p shells aren't projected on, so their neighbours' counts and shares take in part of that weight.", "These states are calculated without spin–orbit coupling, which would split I 5p.", "The remaining notes are on the crystal's structure and ground state.", "With spin–orbit coupling a gap in r²SCAN+U+rVV10 is usually too narrow, so it needn't be nearer the real one than the gap without.", "r²SCAN+U+rVV10 can choose the wrong magnetic order, or give one to a crystal that really has none."], "caution": "The crystal's structure or ground state is in some doubt; see the notes after the results.", "structure": {"cell": {"a": 14.518, "b": 8.217, "c": 6.858, "beta": 89.13}, "sites": [["Fe", "4i", 0.1683, 0, 0.5769], ["Tc", "2a", 0, 0, 0], ["I", "4i", 0.1662, 0, 0.1905], ["I", "4i", 0.3357, 0, 0.6843], ["I", "8j", 0.0701, 0.2364, 0.7573]], "relaxed_in": "r²SCAN+U+rVV10 (U = 2.5 eV on Fe)", "starting_structure": "a calculated one from the Alexandria database"}, "values": {"filled_shells": {"Fe 3d": {"electrons_per_atom": 6.3, "centre_eV": -4.07, "lower_mark_eV": -5.3, "upper_mark_eV": -0.9}, "Tc 4d": {"electrons_per_atom": 5.5, "centre_eV": -2.98, "lower_mark_eV": -4.2, "upper_mark_eV": -1.1}, "I 5p": {"electrons_per_atom": 5.3, "centre_eV": -1.95, "lower_mark_eV": -4.0, "upper_mark_eV": -0.5}}, "shares_within_0.3_eV_of_the_valence_band_top_percent": {"I 5p": 90, "Fe 3d": 7, "Tc 4d": 2, "the rest": 1}, "shares_within_0.3_eV_of_the_conduction_band_bottom_percent": {"Tc 4d": 77, "I 5p": 18, "Fe 3d": 1, "the rest": 4}, "shares_of_the_highest_filled_state_percent": {"I 5p": 94, "Fe 3d": 4, "Tc 4d": 1, "the rest": 1}, "shares_of_the_lowest_empty_state_percent": {"Tc 4d": 82, "I 5p": 12, "the rest": 6}}, "ground_state": {"method": "r²SCAN+U+rVV10", "program": "our DFT code", "energy_above_hull_meV_per_atom": 70, "magnetic_order": "antiferromagnetic", "kind_of_order_is_decided_in_this_method": false}, "notes_on_the_results": {"notes": ["The remaining notes are on the crystal's structure and ground state.", "The crystal's relaxation moved far from the starting structure.", "The magnetic order is undecided, since the lowest states are too close to rank with confidence.", "The gap depends on the order: in r²SCAN+U+rVV10 and on the same k-points, another state, with a net moment of 5.0 μB per formula unit, has a gap that is 0.14 eV narrower.", "In its magnetic order, a distortion strains the crystal by up to 0.2% and shifts atoms by up to 0.02 Å, which is averaged out in the structure that is given.", "The electrons with a U may settle in several states, and this is the lowest that a search found in this cell.", "The ground state's band edges weren't searched for again with spin–orbit coupling, so its gap with that may be too wide.", "The crystal has moments on Tc, which has no U, and in our tests on such compounds the gap in r²SCAN+U+rVV10 was typically a third of HSE06's."]}, "run_times": {"this_property": ["Our DFT code, r²SCAN+U+rVV10 single point with density of states (22 atoms, 60 k-points, 224-point k-mesh for the density of states, spin-polarised): 9.8 min on 16 vCPUs (Intel Xeon)."]}}